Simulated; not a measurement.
{"step": "CH2OH* → HCHO* + H*", "face": "Rh(211)", "about": "Part of a network of reactions for the thermal atomic layer deposition of Rh on itself. The slab was cut from the crystal at rev-vdW-DF2's lattice (a = 3.811 Å), and is 8.4 Å thick, with its lowest 50% of atoms held. It has (111) terraces three atoms wide, between (100) steps. In rev-vdW-DF2's tests of this slab with Cl, CO and an adatom, a finer k-mesh than the energies' moved an energy of adsorption by up to 0.02 eV (1.3%), a wider cell (where the site was the same) by 0.006 eV (0.4%), and more held layers by 0.03 eV (1.7%), where the percentages are of those energies' mean size. The clean slab has no moment in rev-vdW-DF2, but r²SCAN+rVV10 has a magnetic state that is 2 meV an atom lower, which isn't used.", "method": "Plane-wave PAW DFT in our DFT code. rev-vdW-DF2 made the structures and vibrations, from starts that learned potentials proposed, and r²SCAN+rVV10, optB88-vdW and RPBE are single points on those structures. optB88-vdW is close kin to rev-vdW-DF2, so their agreement shows little, and RPBE has no dispersion, so it binds large fragments too weakly. A star marks what is adsorbed. Each fragment is alone in its cell on a clean face, where a film that grows is crowded and rough. Energies are electronic, with no zero-point energy unless they say so. The slab is Rh72, with its lowest 36 atoms held, in a cell of 1.07 nm² by 25 Å, with a dipole correction. Its k-mesh is 2×2 shifted for structures and 3×3 for energies, which are extrapolated from a Gaussian smearing of 0.2 eV. Each energy had a search for lower electronic states. rev-vdW-DF2's also tested for a magnet, and the other methods have spin only where it found one. Wavenumbers are with the slab held still, so by the reduced mass the stretch of a bond to one of its atoms is too low, by up to about half where that atom is much the lighter. Reactants and products are each at their lowest found, and apart, from runs that aren't among those timed here. Atoms count as bonded within 1.22 times the sum of their covalent radii plus 0.1 Å, and hollows of different stacking aren't told apart.", "search": "The learned potential PET-MAD began 18 scans and 40 guesses with the bonds half made, and refined the lowest, which it also tried at 24 other places. Another learned potential climbed from 32 copies of the lowest tops. DFT tried 2 of the lowest paths, and a lower one may exist. Moves between sites and conformers are taken to be faster than the step. One calculator jumped between all these structures, which is the likely cause of any warning on its trajectory's energy.", "known_errors": ["Against 15 barriers of small molecules on Ru, Rh, Ir and NiAl, derived from measurements (three are those of functionals that match molecular beams, one of them RPBE), the mean absolute error was 0.41 eV (46% of the mean size) in rev-vdW-DF2, 0.50 (55%) in r²SCAN+rVV10, 0.35 (39%) in optB88-vdW and 0.16 (18%) in RPBE. On average rev-vdW-DF2 put the 7 from the gas 0.56 eV (77%) too low, the 5 splittings on the surface 0.29 eV (31%) too low and the 3 recombinations 0.28 eV (22%) too high. In rev-vdW-DF2, 29 differences between them of over 0.2 eV (0.87 on average) were 58% off, and 86% had the right sign. So rev-vdW-DF2 missed our pass mark (0.2 eV and 25%, with differences under 50% off and 85% right in sign). RPBE met it. Trends between faces are barely tested. No measured case had a halogen, a precursor or a large ligand, or was on Mo or a silicide.", "A random 162 steps were searched again on PET-MAD alone, about three times as hard and from another seed. In rev-vdW-DF2 its top was over 0.1 eV lower (about 14% of a typical barrier) in 24, and that much higher in 11. Only 10 of the lower ones were converged saddles that lead to the products, and those were at most 0.5 eV lower.", "As a test of the program alone, VASP made r²SCAN+rVV10 single points on the same structures for 1099 steps of smaller fragments without spin. Its barriers differed from our DFT code's by a mean 0.004 eV (0.6% of their mean size), and by at most 0.03."], "outcome": "The top is a saddle that was converged on DFT's forces, with a negative curvature along its mode. DFT relaxations from its two sides gave the structures before and after it. Those could stop at 0.05 eV/Å, so either may be a shelf and no true minimum.", "top_above_the_reactants_eV": {"rev-vdW-DF2": 0.56, "r²SCAN+rVV10": 0.61, "optB88-vdW": 0.61, "RPBE": 0.68, "range": "0.12 eV, 20% of their mean size (0.05 eV without RPBE)"}, "reaction_energy_eV": {"rev-vdW-DF2": -0.22, "r²SCAN+rVV10": -0.26, "optB88-vdW": -0.22, "RPBE": -0.24, "range": "0.04 eV, 17% of their mean size (0.04 eV without RPBE)", "signs": "agree"}, "rates": {"about": "By transition-state theory, at kT/h over the highest in free energy of the top and the two sides, with no tunnelling, diffusion or count of equivalent paths. Where two fragments meet, a constant is per site, and is to be multiplied by both coverages. The adsorbate's atoms vibrate harmonically on a rigid slab, with imaginary modes and those under 50 cm⁻¹ raised to that, which understates the entropy of what is loosely bound.", "°C": [200, 300, 400], "forward": {"rev-vdW-DF2_zero_point_change_to_the_top_eV": -0.21, "rev-vdW-DF2_prefactor_over_the_top_at_300_°C_per_s": "3.3e+12", "log10_rate_constant_per_s": {"rev-vdW-DF2": [8.7, 9.4, 9.9], "r²SCAN+rVV10": [8.2, 9.0, 9.6], "optB88-vdW": [8.2, 9.0, 9.6], "RPBE": [7.4, 8.3, 9.0], "range": [1.3, 1.1, 0.9], "range_without_RPBE": [0.5, 0.4, 0.3]}}, "backward": {"rev-vdW-DF2_zero_point_change_to_the_top_eV": -0.03, "rev-vdW-DF2_prefactor_over_the_top_at_300_°C_per_s": "2.6e+12", "log10_rate_constant_per_s": {"rev-vdW-DF2": [4.3, 5.8, 6.8], "r²SCAN+rVV10": [3.5, 5.1, 6.2], "optB88-vdW": [3.9, 5.4, 6.5], "RPBE": [2.9, 4.6, 5.8], "range": [1.4, 1.2, 1.0], "range_without_RPBE": [0.8, 0.7, 0.6]}}}, "in_rev-vdW-DF2": {"apart": {"CH2OH*": "C to 1 Rh; O to 1 Rh", "HCHO*": "C to 1 Rh; O to 1 Rh", "H*": "H to 2 Rh"}, "along_the_path": {"before": {"eV_against_the_top_on_the_structures_mesh": -0.58, "parting_O4–H5_Å": 0.99, "bonded": "C to 1 Rh; O to 1 Rh"}, "top": {"eV_against_the_top_on_the_structures_mesh": 0.0, "parting_O4–H5_Å": 1.43, "bonded": "C to 1 Rh; O to 1 Rh; H to 1 Rh"}, "after": {"eV_against_the_top_on_the_structures_mesh": -0.7, "parting_O4–H5_Å": 3.34, "bonded": "C to 1 Rh; O to 1 Rh; H to 3 Rh"}}, "at_the_top": {"bonds_to_the_slab_Å": {"C1–Rh(s)": [2.08], "O4–Rh(s)": [2.09], "H5–Rh(s)": [1.76]}, "own_bonds_Å": {"C1–H2": 1.1, "C1–H3": 1.11, "C1–O4": 1.38}, "bader_charge_e": -0.21, "bader_charges_e": {"C1": 0.41, "H2": 0.05, "H3": 0.05, "O4": -0.94, "H5": 0.21}, "work_function_eV": {"clean": 5.15, "with_it": 5.05}, "d_band_centre_of_the_bonded_atoms_when_clean_eV": -1.69, "largest_move_of_a_slab_atom_Å": 0.05, "wavenumbers_cm-1": "1023i 150 168 232 364 464 555 793 880 977 1098 1141 1380 2876 2959", "structure_Å": "C1 0.00 0.00 1.62; H2 1.04 0.36 1.61; H3 -0.24 -0.67 2.46; O4 -0.92 1.02 1.51; H5 -0.55 1.82 0.39; Rh(s) -0.20 -1.32 0.03; Rh(s) -2.27 0.38 0.04; Rh(s) -0.84 2.12 -1.32"}}, "run_times": ["a search for a fragment's poses with the learned potential PET-MAD (77 atoms): 210 s on 16 vCPUs (AMD EPYC).", "a search for a step's saddles with the learned potential PET-MAD (77 atoms): 421 s on 16 vCPUs (AMD EPYC).", "rev-vdW-DF2 search for a saddle and its ends in our DFT code, with the learned potential PET-MAD choosing the steps (77 atoms): 705 s on 16 vCPUs (AMD EPYC).", "rev-vdW-DF2 relaxation of a slab in our DFT code (72 atoms): 34 s on 16 vCPUs (AMD EPYC).", "rev-vdW-DF2 single point on a slab in our DFT code, with a search for lower electronic states, 3 runs (72 to 77 atoms): 25 to 470 s each on 16 vCPUs (AMD EPYC).", "r²SCAN+rVV10 single point on a slab in our DFT code, with a search for lower electronic states, 2 runs (72 to 77 atoms): 122 to 435 s each on 16 vCPUs (AMD EPYC, Intel Xeon).", "optB88-vdW single point on a slab in our DFT code, with a search for lower electronic states, 2 runs (72 to 77 atoms): 38 to 58 s each on 16 vCPUs (AMD EPYC).", "RPBE single point on a slab in our DFT code, with a search for lower electronic states, 2 runs (72 to 77 atoms): 29 to 61 s each on 16 vCPUs (AMD EPYC, Intel Xeon).", "searches for saddles and their ends with a learned potential, and not DFT (77 atoms): 25 s on one shared H100.", "rev-vdW-DF2 force constants of an adsorbate by finite differences in our DFT code (77 atoms): 475 s on 16 vCPUs (AMD EPYC)."]}